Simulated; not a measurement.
{"material": "amorphous In₇₇Sn₁₈Zr₅ oxide", "nominal_atomic_percent": {"In": 29.45, "O": 61.76, "Sn": 6.88, "Zr": 1.91}, "how_its_cells_were_made": "The learned potential PET-MAD-S 1.6 cooled 6 melts of about 102 atoms (starting temperature 3200 to 3700 K) at 70 to 240 K/ps, with its pressure corrected to DFT's, to 45% of their starting temperature, and then to 300 K in a few ps. VASP, in r²SCAN+rVV10 without spin, then relaxed each glass's atoms and volume at 0 K. Springs kept the hot anions from pairing. So fast a quench leaves more disorder than a real glass has, and the composition may really crystallise or unmix.", "cells": 6, "density": {"method": "The volume that VASP's r²SCAN+rVV10 gave after the learned potential's quench.", "known_error": "It was 4% from the measured density (root mean square) in 45 oxide glasses and dense films.", "g_per_cm3": 6.75}, "thermal_conductivity": {"method": "Calculated by the harmonic theory of Allen and Feldman, in r²SCAN+rVV10 without spin, by our plane-wave PAW DFT code. That relaxed each cell's atoms again at its volume, to 0.003 eV/Å, and found its force constants by perturbation theory, at 500 eV and Γ. They were interpolated to 4×4×4 wavevectors, with the long-ranged forces of the Born charges. A mode's diffusivity sums its couplings to the others by the heat flux, and we gave that sum's delta function a Gaussian's standard deviation of 0.95 to 1 meV, which is four spacings of the lower half of the modes. The modes have Bose–Einstein statistics, and the structure is frozen at every temperature. Anharmonicity, the long free paths of sound waves, any electrons' heat and a film's interfaces are left out.", "known_error": "It usually reads low, and it failed its check on films. For about 55 bulk oxide glasses at room temperature, it gave a median 0.8 of the measured value, and 0.65 to 1.1 for eight in ten. About a quarter of those were measured as diffusivities, which we multiplied by our own heat capacities. For 19 oxide and nitride films the median was 0.8 too, but that range was 0.5 to 1.6, and it predicted the changes between one laboratory's films no better than assuming none. In–Zn and In–Ga–Zn oxides read 0.45 to 0.75, and no oxide of Hf or Zr could be checked. Other temperatures are nearly unchecked, and the cold values can be much lower still, as Si₃N₄'s was at 100 K.", "numerical_tests": "In tests on three to fourteen oxide cells each, other k-points, a higher cutoff or HSE06 moved the value at 300 K by under 2%. Twice the atoms moved Al₂O₃'s by 2%, and SiO₂'s by −1 ± 8%. VASP's force constants, with our own sum, agreed within 3% in two cells.", "cautions": ["Some of these results are doubtful; see the notes after them."], "at_300_k_w_per_m_k": 0.811, "its_standard_error_over_the_cells": 0.01, "by_cell_at_300_k_w_per_m_k": {"1": 0.79, "2": 0.814, "3": 0.796, "4": 0.826, "5": 0.785, "6": 0.857}, "thermal_diffusivity_at_300_k_mm2_per_s": 0.328, "by_temperature_w_per_m_k": {"100 K": 0.453, "150 K": 0.597, "200 K": 0.696, "250 K": 0.764, "300 K": 0.811, "400 K": 0.868, "500 K": 0.898, "600 K": 0.916}, "notes_on_the_results": {"cautions": ["In cell 6, the Bragg reflections are near or over our limit for a glass, so there may be some crystalline order."]}}, "minimum_thermal_conductivity": {"method": "Cahill and Pohl's formula, for comparison, with the speeds of sound from Voigt's averages of VASP's r²SCAN+rVV10 elastic constants. For those a learned potential proposed how the ions follow a strain.", "known_error": "For about 75 oxides and nitrides, the value at 300 K was a median 1.0 times the measured one, and 0.7 to 1.6 for eight in ten. Such cells' Young's moduli average about a fifth under the measured ones, so the speeds are probably a tenth low.", "longitudinal_and_transverse_speeds_km_per_s": [5.1, 2.52], "at_300_k_w_per_m_k": 0.9, "at_high_temperature_w_per_m_k": 1.0}, "thermodynamics": {"method": "Our harmonic sums over the same r²SCAN+rVV10 modes of our DFT code, at constant volume.", "known_error": "They weren't checked against measurements. They leave out anharmonicity, expansion, the glass transition and the configurational entropy.", "heat_capacity_j_per_g_k": {"100 K": 0.164, "150 K": 0.239, "200 K": 0.296, "250 K": 0.337, "300 K": 0.366, "400 K": 0.403, "500 K": 0.423, "600 K": 0.435}, "vibrational_entropy_at_300_k_j_per_k_and_mole_of_atoms": 21.9, "zero_point_energy_mev_per_atom": 61.9}, "vibrations": {"method": "Our sums over the same harmonic r²SCAN+rVV10 modes and Allen–Feldman diffusivities of our DFT code, with the cells pooled. A participation ratio is 1 where all atoms share a mode's energy equally.", "known_error": "They weren't checked against measurements. In four cells of various glasses, VASP's wavenumbers agreed within about 5 cm⁻¹ (root mean square). So small a cell describes the lowest band poorly, and overstates a localised mode's participation ratio.", "columns": ["per cent of the modes", "their mean diffusivity in mm²/s", "per cent of the conductivity at 300 K", "their mean participation ratio at Γ", "per cent of the infrared intensity at Γ, by the Born charges of every cell"], "by_wavenumber_per_cm": {"0 to 50": [1.9, 0.857, 6.4, 0.22, 0.3], "50 to 100": [9.5, 0.486, 17.6, 0.28, 1.5], "100 to 150": [11.8, 0.42, 18.7, 0.32, 2.5], "150 to 200": [9.9, 0.379, 13.8, 0.37, 4.5], "200 to 250": [8.8, 0.286, 8.9, 0.38, 6.5], "250 to 300": [7.5, 0.218, 5.5, 0.34, 9.5], "300 to 350": [6.5, 0.226, 4.6, 0.28, 10.4], "350 to 400": [6.4, 0.262, 5.0, 0.27, 13.5], "400 to 450": [6.5, 0.289, 5.2, 0.28, 16.8], "450 to 500": [6.7, 0.273, 4.7, 0.28, 11.3], "500 to 550": [6.5, 0.251, 3.8, 0.26, 8.3], "550 to 600": [6.2, 0.218, 2.9, 0.23, 6.1], "600 to 650": [5.1, 0.186, 1.8, 0.18, 3.8], "650 to 700": [4.1, 0.129, 0.9, 0.13, 3.1], "700 to 750": [1.8, 0.049, 0.1, 0.04, 1.3], "750 to 800": [0.8, 0.016, 0.0, 0.03, 0.6]}}, "dielectric_response": {"method": "Perturbation theory in r²SCAN+rVV10 by our DFT code, on a shifted 2×2×2 mesh, with the ions' part from the harmonic modes at Γ. One soft mode can dominate that part in a cell, so these are medians over every cell.", "known_error": "These weren't themselves checked against measurements. In 356 oxide cells both constants were a median 2% above those of a method in VASP, whose static constant erred by about 25% against measured oxides. That one was 1.6 to 1.8 times too high for five of nine films with much La or Zr, and only 0.4 to 0.6 of the four highest measured constants, those of Nb₂O₅, SrTa₂O₆, LaLuO₃ and a bismuth borate.", "electronic_dielectric_constant": 4.44, "static_dielectric_constant": 17.6, "mean_born_charges_e": {"In": 3.3, "O": -2.17, "Sn": 3.99, "Zr": 4.88}}, "notes_on_the_results": {"remarks": ["1 of the 6 melts showed Bragg peaks at first, and ended amorphous only when cooled again, faster."]}, "run_times": ["r²SCAN+rVV10 relaxation, perturbation theory with a field and Allen–Feldman sums in our DFT code, 6 runs (102 atoms): 687 to 795 s each on 16 vCPUs (AMD EPYC)."]}